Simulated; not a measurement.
{"formula": "Tm2Cu(SO4)2(TeO3)2", "space_group": "P-1", "property": "altermagnetism and spin splitting", "method": {"name": "r²SCAN+U (U = 3 eV on Cu)", "program": "our DFT code", "known_error": "Its classing of a given order agreed with a second analysis for all 137 antiferromagnets in our tests, so it is as sure as the calculated order and structure."}, "notes": ["The class leaves out the moments of the 4f electrons that are held in the core, and so holds only while those have no order of their own.", "The values leave out spin–orbit coupling.", "The remaining notes are on the crystal's structure and ground state.", "Tm is calculated as trivalent, with its 4f electrons held in the core, so their moment and levels are left out. Its PAW file is pslibrary's, regenerated with an added f projector that was set by agreement with VASP.", "Tm's empty 4f level may really lie below the conduction band, and narrow the gap.", "VASP's runs for spin–orbit coupling didn't start from the ground state's filling of the orbitals, and with a U they may have ended in others.", "In our tests on ten oxides and oxychlorides of divalent Cu, the gap in r²SCAN with a U missed measured ones by 0.4 eV on average, and was from 1.0 too narrow to 0.4 too wide.", "The ground state's values with spin–orbit coupling are our DFT code's without it, plus the changes that VASP finds in r²SCAN+U, since our DFT code can't add it with our PAW files that hold 4f electrons in the core.", "r²SCAN+U can choose the wrong magnetic order, or give one to a crystal that really has none."], "values": {"is_altermagnet_without_4f_moments": false, "largest_spin_moment_within_a_sphere_without_4f_moments_μB": 0.72}, "structure": {"cell": {"a": 5.133, "b": 7.768, "c": 8.036, "alpha": 62.62, "beta": 73.96, "gamma": 85.04}, "sites": [["Tm", "2i", 0.0671, 0.2513, 0.5206], ["Cu", "1a", 0, 0, 0], ["Te", "2i", 0.4924, 0.7252, 0.1562], ["S", "2i", 0.2574, 0.748, 0.7482], ["O", "2i", 0.1431, 0.7453, 0.9372], ["O", "2i", 0.1444, 0.5856, 0.7369], ["O", "2i", 0.1771, 0.9242, 0.5907], ["O", "2i", 0.2487, 0.5577, 0.3915], ["O", "2i", 0.2505, 0.9271, 0.1609], ["O", "2i", 0.2723, 0.1889, 0.7504], ["O", "2i", 0.4451, 0.2616, 0.2891]], "relaxed_in": "r²SCAN+U (U = 3 eV on Cu)", "starting_structure": "a measured one from the Crystallography Open Database"}, "ground_state": {"method": "r²SCAN+U", "program": "our DFT code", "energy_above_hull_meV_per_atom": 0, "magnetic_order_without_4f_moments": "antiferromagnetic"}, "notes_on_the_results": {"notes": ["In the calculated order, spins are opposed in all of the Cu–Cu pairs at 5.13 Å. The real crystal's pattern can be another.", "It isn't an altermagnet, since a translation takes one spin's atoms to the other's, which makes the two spins' bands the same at every k-point. None of the orders that were searched is one."]}}